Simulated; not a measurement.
{"series": "Permittivity and gap: perovskite CaTiO₃ with 1 M for Ti and 2 Nb for Ti in 8 formula units, in the lowest arrangement found, stress-free", "what_changes": "M", "about": "These values are gathered from the members' own records, and the series may have further members that aren't given here. A pair of members is compared in the methods that have both. The methods disagree on it if two put it in opposite orders, each by more than any stated margin, and it's otherwise too close to tell if one is within that margin. Signs are counted likewise. A percentage is null where the mean size is within the margin. Agreement between methods doesn't show that they're right.", "quantities": [{"quantity": "1000 over the mean static permittivity", "methods_and_checks": ["DFT in VASP at 0 K, in small ordered cells, from structures that the learned potential PET-MAD proposed. Each functional has its own relaxations. A ferroelectric cell's permittivity is that of one frozen domain. So a dopant or strain that makes it more polar can lower it here, and yet raise it at room temperature, by bringing the Curie point nearer. No such permittivity has a check against measurements. Of the checks against measurements that bear on such cells, r²SCAN+rVV10 passed 2 and missed 3, as the members' records say. It missed the check of changes with doping and alloying. A doped cell is one arrangement in one shape of cell, either of which can decide the sign of a change. Undoped CaTiO₃'s permittivity in r²SCAN+rVV10 is about 290 to 590 along its axes, against a measured 170 at room temperature (quoted by Železný and others)."], "members": [{"member": "Mg", "note": "As the cell repeats, its added Mg and Nb atoms form endless sheets of sites under 4 Å apart. By formal charges, its ions' shifts give a polarisation in µC/cm² of 4.8 in r²SCAN+rVV10, 5.2 in PBEsol and 3.6 in the LDA. Its own record lists a doubt.", "r²SCAN+rVV10": 6.5, "PBEsol": 6.3, "LDA": 7.7}, {"member": "Zn", "note": "As the cell repeats, its added Zn and Nb atoms form endless sheets of sites under 4 Å apart. By formal charges, its ions' shifts give a polarisation in µC/cm² of 4.9 in r²SCAN+rVV10, 5.3 in PBEsol and 3.7 in the LDA. Its own record lists a doubt.", "r²SCAN+rVV10": 5.8, "PBEsol": 5.8, "LDA": 7.3}], "agreement": {"margin": 0.3, "all methods": {"on_each_member's_sign": {"agree": 2, "disagree": 0}, "on_each_pair's_order": {"agree": 1, "disagree": 0}}, "PBEsol against r²SCAN+rVV10": {"on_each_member's_sign": {"agree": 2, "disagree": 0}, "on_each_pair's_order": {"agree": 1, "disagree": 0}, "mean_difference": -0.1, "mean_absolute_difference_as_percent_of_the_mean_size": 1.6, "mean_absolute_difference_in_changes_between_members_as_percent_of_their_mean_size": 28.6}, "LDA against r²SCAN+rVV10": {"on_each_member's_sign": {"agree": 2, "disagree": 0}, "on_each_pair's_order": {"agree": 1, "disagree": 0}, "mean_difference": 1.35, "mean_absolute_difference_as_percent_of_the_mean_size": 22.0, "mean_absolute_difference_in_changes_between_members_as_percent_of_their_mean_size": 42.9}}}, {"quantity": "the permittivity between fields of ±1 MV/cm along the most polarisable axis", "methods_and_checks": ["DFT in VASP at 0 K, in small ordered cells, from structures that the learned potential PET-MAD proposed. Each functional has its own relaxations. Of the checks against measurements that bear on such cells, r²SCAN+rVV10 passed none and missed 1, as the members' records say. A doped cell is one arrangement in one shape of cell, either of which can decide the sign of a change."], "members": [{"member": "Mg", "note": "As the cell repeats, its added Mg and Nb atoms form endless sheets of sites under 4 Å apart. Its own record lists a doubt.", "r²SCAN+rVV10": 140.0, "PBEsol": 150.0, "LDA": 110.0}, {"member": "Zn", "note": "As the cell repeats, its added Zn and Nb atoms form endless sheets of sites under 4 Å apart. Its own record lists a doubt.", "r²SCAN+rVV10": 149.0, "PBEsol": 157.0, "LDA": 114.0}], "agreement": {"margin": 3.4, "all methods": {"on_each_member's_sign": {"agree": 2, "disagree": 0}, "on_each_pair's_order": {"agree": 1, "disagree": 0}}, "PBEsol against r²SCAN+rVV10": {"on_each_member's_sign": {"agree": 2, "disagree": 0}, "on_each_pair's_order": {"agree": 1, "disagree": 0}, "mean_difference": 9.0, "mean_absolute_difference_as_percent_of_the_mean_size": 6.2, "mean_absolute_difference_in_changes_between_members_as_percent_of_their_mean_size": 22.2}, "LDA against r²SCAN+rVV10": {"on_each_member's_sign": {"agree": 2, "disagree": 0}, "on_each_pair's_order": {"agree": 1, "disagree": 0}, "mean_difference": -32.5, "mean_absolute_difference_as_percent_of_the_mean_size": 22.5, "mean_absolute_difference_in_changes_between_members_as_percent_of_their_mean_size": 55.6}}}, {"quantity": "the gap, in eV", "methods_and_checks": ["DFT in VASP at 0 K, in small ordered cells, from structures that the learned potential PET-MAD proposed. Each functional has its own relaxations, but for the hybrids and any G₀W₀, which are on the r²SCAN+rVV10 structures. Of the checks against measurements that bear on such cells, HSE06 passed 1 and missed none, as the members' records say. A doped cell is one arrangement in one shape of cell, either of which can decide the sign of a change."], "members": [{"member": "Mg", "note": "As the cell repeats, its added Mg and Nb atoms form endless sheets of sites under 4 Å apart. Its own record lists a doubt.", "r²SCAN+rVV10": 2.74, "PBEsol": 2.37, "LDA": 2.28, "HSE06": 3.86, "dielectric-dependent hybrid": 3.95}, {"member": "Zn", "note": "As the cell repeats, its added Zn and Nb atoms form endless sheets of sites under 4 Å apart. Its own record lists a doubt.", "r²SCAN+rVV10": 2.0, "PBEsol": 1.69, "LDA": 1.53, "HSE06": 3.26, "dielectric-dependent hybrid": 3.29}], "agreement": {"margin": 0.02, "all methods": {"on_each_member's_sign": {"agree": 2, "disagree": 0}, "on_each_pair's_order": {"agree": 1, "disagree": 0}}, "PBEsol against r²SCAN+rVV10": {"on_each_member's_sign": {"agree": 2, "disagree": 0}, "on_each_pair's_order": {"agree": 1, "disagree": 0}, "mean_difference": -0.34, "mean_absolute_difference_as_percent_of_the_mean_size": 14.3, "mean_absolute_difference_in_changes_between_members_as_percent_of_their_mean_size": 8.1}, "LDA against r²SCAN+rVV10": {"on_each_member's_sign": {"agree": 2, "disagree": 0}, "on_each_pair's_order": {"agree": 1, "disagree": 0}, "mean_difference": -0.465, "mean_absolute_difference_as_percent_of_the_mean_size": 19.6, "mean_absolute_difference_in_changes_between_members_as_percent_of_their_mean_size": 1.4}, "HSE06 against r²SCAN+rVV10": {"on_each_member's_sign": {"agree": 2, "disagree": 0}, "on_each_pair's_order": {"agree": 1, "disagree": 0}, "mean_difference": 1.19, "mean_absolute_difference_as_percent_of_the_mean_size": 50.2, "mean_absolute_difference_in_changes_between_members_as_percent_of_their_mean_size": 18.9}, "dielectric-dependent hybrid against r²SCAN+rVV10": {"on_each_member's_sign": {"agree": 2, "disagree": 0}, "on_each_pair's_order": {"agree": 1, "disagree": 0}, "mean_difference": 1.25, "mean_absolute_difference_as_percent_of_the_mean_size": 52.7, "mean_absolute_difference_in_changes_between_members_as_percent_of_their_mean_size": 10.8}}}]}